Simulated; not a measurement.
{"formula": "FeNi5Al2", "space_group": "Pbam", "property": "plasma frequency and Fermi velocity", "method": {"name": "r²SCAN", "program": "The DFT code and BoltzTraP2 26.3.1", "known_error": "In our tests on 28 metals, its plasma frequencies missed the measured ones by 13% in the median and were mostly too high, most of all in the magnets Fe and FeSn, at 1.7 and 2.6 times the measured."}, "notes": ["BoltzTraP2 interpolated the bands from 512 irreducible k-points. The sums over the Fermi surface are at 300 K, without spin–orbit coupling. The plasma frequency is Drude's, unscreened. All electrons are taken to have one mean free path λ, which isn't calculated. Correlations that make electrons heavier are left out.", "These are the figures of the magnetic order that is given, and can change much with that order.", "The remaining notes are on the crystal's structure and ground state.", "r²SCAN puts the magnetic metals Cr, Fe and Co too low in energy beside many of their compounds, so one that has been made can seem unstable, most of all where that element is among its competing phases.", "r²SCAN can give a metal moments that are too large, or that the real one lacks, and can choose the wrong order."], "values": {"plasma_frequency_eV": 3.27, "rms_fermi_velocity_1e5_m_per_s": 3.2, "resistivity_times_mean_free_path_1e-16_ohm_m2": 18.4, "lowest_plasma_frequency_eV": 3.17, "highest_plasma_frequency_eV": 3.44, "resistivity_times_mean_free_path_along_best_axis_1e-16_ohm_m2": 15.6, "resistivity_times_mean_free_path_along_worst_axis_1e-16_ohm_m2": 20.4, "spin_polarisation_of_current_percent": 44}, "structure": {"cell": {"a": 4.976, "b": 9.944, "c": 3.628}, "sites": [["Fe", "2a", 0, 0, 0], ["Ni", "2c", 0, 0.5, 0], ["Ni", "4g", 0.036, 0.2471, 0], ["Ni", "4h", 0.22, 0.8831, 0.5], ["Al", "4h", 0.2107, 0.6355, 0.5]], "relaxed_in": "r²SCAN", "starting_structure": "a calculated one from the Alexandria database"}, "ground_state": {"method": "r²SCAN", "program": "dft", "energy_above_hull_meV_per_atom": 17, "magnetic_order": "ferromagnetic"}, "notes_on_the_results": {"notes": ["The plasma frequency is 3.44 eV along c, 3.19 along a and 3.17 along b, with a root mean square of 3.27.", "The resistivity times λ is 15.6 × 10⁻¹⁶ Ω m² along c, 19.9 along a and 20.4 along b, with a harmonic mean of 18.4.", "The mean plasma frequency is 2.77 eV for the majority spin and 1.73 eV for the minority spin, which add in squares. In these sums the two spins have 0.10 and 0.34 states per eV and atom, with root-mean-square velocities of 5.67 and 1.93 × 10⁵ m/s. With one relaxation time, the current's spin polarisation is 44%, in favour of the majority spin."]}, "run_times": {"this_property": ["r²SCAN single point with band energies, 8 runs (16 atoms, 512 k-points, spin-polarised): from 31 s (bands at 88 k-points) to 57 s (bands at 256 k-points) on 16 vCPUs (AMD EPYC), summing to 5.5 min.", "BoltzTraP2, band interpolation and Boltzmann transport, 3 runs (16 atoms, 18 bands): from 6 s (88 irreducible k-points) to 11 s (512 irreducible k-points) on 4 vCPUs (AMD EPYC), summing to 24 s.", "Together these used 90 vCPU-minutes."]}}